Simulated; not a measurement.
{"material": "amorphous Ca₀.₅P₀.₅O₁.₅N₀.₁₇ on Ge", "family": "amorphous insulators on silicon, germanium and other cubic channels", "design": {"channel": "Ge", "host": "Ca", "guest": "P", "share": 0.5, "nitrogen": 0.1}, "what": "one cell of amorphous Ca₀.₅P₀.₅O₁.₅N₀.₁₇", "formula": "Ca21N7O63P21", "method": "Quenched from the melt with the learned potential PET-MAD, which also gave the vibrations, and relaxed with its cell in r²SCAN (our DFT code). The gap with vibrations is from one snapshot, so its difference from the gap at rest is noisy. A gap is at Γ. It passes over one filled level for every 20 anions, and up to as many empty ones that are spread over fewer than ten atoms. The optical permittivity is from r²SCAN in VASP.", "check_against_measurements": {"summary": "This method failed its check, against internal photoemission from one group on 12 channels and photoemission from seven groups on silicon. Between channels, a change in the insulator's conduction edge over the channel's valence edge was 0.68 eV off (root mean square), where 0.5 was allowed and predicting no change gives 0.70. A change of insulator was 0.69 eV off for electrons, against 0.64, and 0.87 for holes, against 0.92. Without silica, both were about twice as far off as predicting no change. Against internal photoemission, the conduction edges of insulators other than silica lay 0.5 eV too low on silicon, on average, and 0.5 eV too high on germanium. Barriers for holes were 0.7 eV too high on average, and Al₂O₃'s and HfO₂'s on silicon 0.9 to 2.3 eV too high. Nine of the alloy channels weren't compared, SiGe among them. The channel's gap, which the barrier for electrons subtracts, is unchecked, as are the density, the permittivity and the bonds.", "properties": {}}, "caveats": ["By our own rule, a cell is partly crystallised if its cations' strongest Bragg peak is over half a perfect crystal's. Glassy ones have 0.15 to 0.4 of it, and some lie between.", "The hybrid's gaps of these glasses can miss those of real films by about 2 eV either way. Silica's is 9.9 eV against a measured 8.9 (Afanas'ev and Stesmans, 2000)."], "quench_ps": 14.1, "partly_crystallised": false, "density_g_cm3": 2.775, "optical_permittivity_zz": 2.614, "gap_ev": {"r2scan": 4.833, "hse06": 5.931, "dielectric_dependent_pbe0": 7.937, "dielectric_dependent_pbe0_with_vibrations": 7.723}, "cations": {"Ca": {"anions_around": 6.476, "median_bond_angstrom": 2.402}, "P": {"anions_around": 3.952, "median_bond_angstrom": 1.543}}, "largest_force_left_ev_angstrom": 0.063, "structure_from_learned_potential": {"lattice_angstrom": [[11.711, 0.0, 0.0], [0.0, 11.711, 0.0], [0.0, 0.0, 11.711]], "sites_fractional": [["O", 0.7309, 0.0646, 0.192], ["O", 0.3352, 0.0687, 0.0122], ["O", 0.9994, 0.2256, 0.3052], ["Ca", 0.9552, 0.4139, 0.3179], ["O", 0.1648, 0.2182, 0.0982], ["P", 0.7829, 0.5503, 0.8671], ["P", 0.1385, 0.3357, 0.0462], ["O", 0.5996, 0.7981, 0.5086], ["P", 0.5628, 0.2665, 0.5262], ["O", 0.3502, 0.9858, 0.8047], ["O", 0.1767, 0.4238, 0.134], ["O", 0.7006, 0.1711, 0.9234], ["N", 0.572, 0.4721, 0.3342], ["O", 0.4738, 0.5726, 0.7739], ["O", 0.3876, 0.9115, 0.6038], ["P", 0.3181, 0.8177, 0.3484], ["Ca", 0.2421, 0.2679, 0.5765], ["P", 0.8053, 0.9772, 0.129], ["O", 0.3334, 0.7432, 0.7776], ["P", 0.6867, 0.41, 0.3691], ["O", 0.0433, 0.7406, 0.1852], ["Ca", 0.854, 0.0774, 0.8431], ["Ca", 0.7726, 0.1225, 0.3796], ["Ca", 0.5295, 0.7923, 0.2186], ["O", 0.9763, 0.044, 0.6684], ["O", 0.8536, 0.8739, 0.8405], ["O", 0.4811, 0.1366, 0.1516], ["O", 0.6328, 0.0256, 0.7831], ["Ca", 0.2006, 0.5964, 0.2086], ["O", 0.9242, 0.5174, 0.1417], ["N", 0.2069, 0.8142, 0.4131], ["O", 0.1456, 0.9094, 0.0885], ["Ca", 0.8466, 0.7126, 0.13], ["O", 0.5799, 0.1639, 0.4483], ["N", 0.1838, 0.957, 0.6643], ["O", 0.7255, 0.3079, 0.2977], ["P", 0.101, 0.5262, 0.4997], ["O", 0.9313, 0.0055, 0.4594], ["Ca", 0.5425, 0.5445, 0.9753], ["N", 0.1912, 0.3409, 0.9238], ["O", 0.6253, 0.5952, 0.5741], ["Ca", 0.6715, 0.8372, 0.8947], ["O", 0.442, 0.9176, 0.1086], ["O", 0.374, 0.4787, 0.2582], ["O", 0.4232, 0.8902, 0.36], ["P", 0.0966, 0.7906, 0.0765], ["Ca", 0.0304, 0.8813, 0.355], ["Ca", 0.5201, 0.3761, 0.7674], ["Ca", 0.0473, 0.0727, 0.128], ["N", 0.0493, 0.9675, 0.8557], ["O", 0.8552, 0.177, 0.5558], ["O", 0.2135, 0.2418, 0.3604], ["P", 0.0958, 0.0279, 0.7398], ["O", 0.032, 0.7564, 0.7855], ["Ca", 0.3043, 0.1756, 0.8535], ["P", 0.5476, 0.6957, 0.578], ["O", 0.6601, 0.3602, 0.4945], ["O", 0.7389, 0.6498, 0.9482], ["O", 0.7937, 0.3641, 0.0674], ["O", 0.6971, 0.7734, 0.3123], ["O", 0.3841, 0.4443, 0.9301], ["O", 0.1323, 0.1483, 0.7681], ["O", 0.8236, 0.5951, 0.7504], ["O", 0.4464, 0.3257, 0.5131], ["P", 0.4515, 0.6971, 0.7938], ["Ca", 0.5524, 0.0088, 0.5707], ["O", 0.6808, 0.4676, 0.8565], ["O", 0.542, 0.7568, 0.7022], ["O", 0.0006, 0.3397, 0.041], ["O", 0.1858, 0.7108, 0.0278], ["O", 0.0962, 0.6324, 0.5776], ["P", 0.3183, 0.994, 0.6769], ["O", 0.8957, 0.9248, 0.2098], ["Ca", 0.3974, 0.4993, 0.455], ["O", 0.2142, 0.461, 0.5213], ["P", 0.717, 0.8237, 0.4304], ["O", 0.7029, 0.9521, 0.4387], ["O", 0.0942, 0.5518, 0.3694], ["P", 0.2765, 0.426, 0.856], ["O", 0.55, 0.0274, 0.9752], ["O", 0.5875, 0.2374, 0.6486], ["O", 0.5228, 0.3895, 0.1318], ["P", 0.5014, 0.4856, 0.2185], ["P", 0.9807, 0.8486, 0.8575], ["O", 0.7339, 0.8757, 0.079], ["N", 0.899, 0.496, 0.921], ["Ca", 0.661, 0.239, 0.1175], ["O", 0.5006, 0.1972, 0.8559], ["P", 0.1029, 0.1695, 0.3688], ["O", 0.8179, 0.7687, 0.4885], ["O", 0.9857, 0.7996, 0.9914], ["O", 0.342, 0.7277, 0.2558], ["O", 0.8723, 0.0399, 0.0338], ["O", 0.9917, 0.4579, 0.5293], ["Ca", 0.8233, 0.5838, 0.5567], ["Ca", 0.0345, 0.5664, 0.7709], ["P", 0.5952, 0.1119, 0.8751], ["Ca", 0.3271, 0.2771, 0.2053], ["O", 0.7869, 0.491, 0.3874], ["Ca", 0.2358, 0.7669, 0.6063], ["O", 0.4263, 0.6732, 0.539], ["P", 0.898, 0.4338, 0.0427], ["O", 0.2135, 0.5311, 0.8162], ["O", 0.5276, 0.601, 0.16], ["O", 0.1194, 0.0527, 0.3092], ["P", 0.9595, 0.1024, 0.5415], ["Ca", 0.3056, 0.8657, 0.9492], ["O", 0.347, 0.1171, 0.6404], ["N", 0.0774, 0.1632, 0.5059], ["P", 0.4468, 0.0416, 0.0704], ["O", 0.4978, 0.7386, 0.9105], ["O", 0.3193, 0.3523, 0.7517]]}, "structure_after_r2scan": {"lattice_angstrom": [[11.327, 0.095, 0.14], [0.095, 11.813, -0.172], [0.14, -0.172, 11.623]], "sites_fractional": [["O", 0.7145, 0.0764, 0.181], ["O", 0.3251, 0.0391, 0.0298], ["O", 0.0417, 0.2124, 0.2773], ["Ca", 0.9548, 0.3798, 0.3447], ["O", 0.1727, 0.2313, 0.0457], ["P", 0.7835, 0.5575, 0.8839], ["P", 0.1224, 0.3526, 0.0331], ["O", 0.6124, 0.7881, 0.5125], ["P", 0.5854, 0.2602, 0.5531], ["O", 0.334, 0.9897, 0.7941], ["O", 0.1688, 0.4241, 0.1335], ["O", 0.6851, 0.185, 0.9383], ["N", 0.5729, 0.4643, 0.3471], ["O", 0.4826, 0.5766, 0.7972], ["O", 0.3791, 0.8852, 0.6002], ["P", 0.3088, 0.7926, 0.3197], ["Ca", 0.2519, 0.2546, 0.5908], ["P", 0.8003, 0.9876, 0.1254], ["O", 0.3308, 0.7423, 0.7768], ["P", 0.695, 0.4084, 0.3833], ["O", 0.0145, 0.7448, 0.1635], ["Ca", 0.8378, 0.0856, 0.8321], ["Ca", 0.7715, 0.1063, 0.3698], ["Ca", 0.5457, 0.8043, 0.1994], ["O", 0.9713, 0.0787, 0.6561], ["O", 0.849, 0.8776, 0.8051], ["O", 0.459, 0.1792, 0.1256], ["O", 0.6454, 0.0226, 0.8061], ["Ca", 0.1707, 0.6001, 0.2206], ["O", 0.9286, 0.5089, 0.1821], ["N", 0.197, 0.7679, 0.3893], ["O", 0.1346, 0.8986, 0.0701], ["Ca", 0.821, 0.6864, 0.1351], ["O", 0.5903, 0.1607, 0.4668], ["N", 0.174, 0.9612, 0.6427], ["O", 0.7397, 0.306, 0.3087], ["P", 0.1029, 0.5016, 0.5097], ["O", 0.934, 0.0108, 0.4552], ["Ca", 0.5341, 0.5454, 0.9868], ["N", 0.1421, 0.402, 0.9102], ["O", 0.6564, 0.5983, 0.5945], ["Ca", 0.6718, 0.8431, 0.891], ["O", 0.4645, 0.9727, 0.1811], ["O", 0.3722, 0.5084, 0.2779], ["O", 0.4231, 0.8409, 0.3618], ["P", 0.0728, 0.7873, 0.0526], ["Ca", 0.0248, 0.8801, 0.3439], ["Ca", 0.5231, 0.3637, 0.7792], ["Ca", 0.0569, 0.0762, 0.1191], ["N", 0.038, 0.985, 0.8389], ["O", 0.8729, 0.2056, 0.5116], ["O", 0.2548, 0.2185, 0.3442], ["P", 0.0912, 0.0414, 0.7233], ["O", 0.0499, 0.772, 0.7674], ["Ca", 0.2897, 0.167, 0.8808], ["P", 0.5653, 0.6893, 0.5896], ["O", 0.6685, 0.3594, 0.5073], ["O", 0.7173, 0.6599, 0.9503], ["O", 0.7705, 0.3926, 0.0874], ["O", 0.702, 0.7432, 0.3061], ["O", 0.369, 0.4384, 0.9391], ["O", 0.1443, 0.1555, 0.7532], ["O", 0.8461, 0.592, 0.7725], ["O", 0.4625, 0.3197, 0.5638], ["P", 0.4524, 0.7006, 0.8036], ["Ca", 0.4975, 0.9845, 0.481], ["O", 0.6903, 0.4661, 0.8693], ["O", 0.5503, 0.7554, 0.7144], ["O", 0.9821, 0.3403, 0.0519], ["O", 0.1536, 0.6978, 0.9953], ["O", 0.0843, 0.6131, 0.5809], ["P", 0.3151, 0.9841, 0.663], ["O", 0.8963, 0.9633, 0.2144], ["Ca", 0.4064, 0.4842, 0.4789], ["O", 0.2213, 0.4422, 0.5342], ["P", 0.7227, 0.8089, 0.4186], ["O", 0.6924, 0.9338, 0.4046], ["O", 0.0989, 0.5206, 0.3781], ["P", 0.2696, 0.4313, 0.8494], ["O", 0.5425, 0.0261, 0.9897], ["O", 0.6323, 0.2381, 0.6699], ["O", 0.5102, 0.4055, 0.1397], ["P", 0.5039, 0.4995, 0.235], ["P", 0.9779, 0.8611, 0.8342], ["O", 0.7339, 0.8764, 0.0904], ["N", 0.8945, 0.5303, 0.9686], ["Ca", 0.6525, 0.2537, 0.1283], ["O", 0.4856, 0.1832, 0.8568], ["P", 0.1381, 0.1543, 0.3513], ["O", 0.8374, 0.7734, 0.4707], ["O", 0.9662, 0.8115, 0.9661], ["O", 0.3248, 0.7517, 0.1949], ["O", 0.8659, 0.0375, 0.0215], ["O", 0.9953, 0.4293, 0.5375], ["Ca", 0.8579, 0.5891, 0.5713], ["Ca", 0.0567, 0.5843, 0.8326], ["P", 0.5886, 0.1101, 0.8899], ["Ca", 0.3252, 0.3142, 0.191], ["O", 0.7934, 0.4912, 0.403], ["Ca", 0.2185, 0.7561, 0.6087], ["O", 0.444, 0.656, 0.5527], ["P", 0.8881, 0.4458, 0.0737], ["O", 0.2424, 0.5342, 0.7808], ["O", 0.545, 0.6085, 0.177], ["O", 0.1476, 0.0327, 0.2977], ["P", 0.9696, 0.1178, 0.5209], ["Ca", 0.2943, 0.8635, 0.9369], ["O", 0.3619, 0.0917, 0.6068], ["N", 0.0991, 0.1594, 0.4872], ["P", 0.4413, 0.056, 0.0901], ["O", 0.4843, 0.755, 0.9225], ["O", 0.3132, 0.3308, 0.7683]]}, "run_times": ["r²SCAN and HSE06 on the channel's crystal in our DFT code (8 atoms): 44 s on 16 vCPUs (Intel Xeon).", "melt, quench and vibrations of the glass with PET-MAD, 6 runs (112 atoms): 1,315 to 1,462 s each on 4 vCPUs (Intel Xeon).", "r²SCAN relaxation of the glass in our DFT code, 6 runs (112 atoms): 296 to 621 s each on 16 vCPUs (AMD EPYC, Intel Xeon).", "levels of the glass in our DFT code, once with HSE06 and twice with dielectric-dependent PBE0, 6 runs (112 atoms): 212 to 486 s each on 16 vCPUs (AMD EPYC).", "melt and quench of the insulator on the channel with PET-MAD, 10 runs (242 atoms): 621 to 2,629 s each on 16 vCPUs (AMD EPYC, Intel Xeon).", "r²SCAN relaxation of the stack in our DFT code, 10 runs (242 atoms): 338 to 1,122 s each on 16 vCPUs (AMD EPYC, Intel Xeon)."]}